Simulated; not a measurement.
{"formula": "CBrF3", "space_group": "P2_1/c", "property": "electric field gradients and quadrupole couplings", "method": {"name": "r²SCAN+rVV10", "program": "dft", "known_error": "In our tests on 74 crystals, 83 quadrupole couplings of various elements lay typically 10% from the measured ones, and within 25% four times in five, though small ones can be far off."}, "notes": ["The gradients are for atoms at rest. Vzz is the tensor's principal value of largest size. A coupling is the size of eQVzz/h, for the isotope's tabulated quadrupole moment Q (Stone, IAEA, INDC(NDS)-0833, 2021). A site's number counts its element's sites in the structure's order.", "The remaining notes are on the crystal's structure and ground state.", "In a crystal of molecules, the gap in r²SCAN+rVV10 was typically 35 to 45% narrower than by G₀W₀ in our tests."], "values": {"sites": {"C": {"Vzz_1e21_V_per_m2": -1.47, "asymmetry": 0.01}, "Br": {"Vzz_1e21_V_per_m2": 82.4, "asymmetry": 0.01, "Vzz_axis": "towards a neighbouring C", "isotope": "79Br", "quadrupole_coupling_size_MHz": 615, "highest_NQR_line_MHz": 307}, "F1": {"Vzz_1e21_V_per_m2": 28.1, "asymmetry": 0.02}, "F2": {"Vzz_1e21_V_per_m2": 28.1, "asymmetry": 0.02}, "F3": {"Vzz_1e21_V_per_m2": 28.1, "asymmetry": 0.02}}}, "structure": {"cell": {"a": 7.821, "b": 5.776, "c": 8.035, "beta": 112.58}, "sites": [["C", "4e", 0.1943, 0.1165, 0.3107], ["Br", "4e", 0.3482, 0.6121, 0.7579], ["F", "4e", 0.0303, 0.1284, 0.1751], ["F", "4e", 0.1687, 0.0602, 0.4594], ["F", "4e", 0.2743, 0.1769, 0.834]], "relaxed_in": "r²SCAN+rVV10", "starting_structure": "a measured one from the Crystallography Open Database"}, "ground_state": {"method": "r²SCAN+rVV10", "program": "dft", "energy_above_hull_meV_per_atom": 86, "magnetic_order": "none"}, "notes_on_the_results": {"notes": ["Among the atoms of Br, Vzz lies along 2 different directions.", "By Löwdin's projections, Br's p orbital along the axis of Vzz holds 1.17 electrons, and the two across it 1.95 each on average. These counts move charge from anions to cations, so they compare only between sites with like neighbours, and to about 0.03 electron. In our tests such counts followed large changes of a gradient, but not always those of about 10%."]}, "run_times": {"this_property": ["r²SCAN+rVV10 single point with electric field gradients (20 atoms, 120 k-points): 8 s on 16 vCPUs (AMD EPYC).", "r²SCAN+rVV10 single point (20 atoms, 120 k-points): 12 s on 16 vCPUs (AMD EPYC).", "Together these used 5.3 vCPU-minutes."]}}